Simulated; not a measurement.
{"film": "amorphous InGaZnO₄ (cooled at 270 K/ps)", "defect": "one added F", "series": "Added F atoms in amorphous InGaZnO₄ (cooled at 270 K/ps), from site to site", "method": "Plane-wave PAW DFT in our DFT code, at the one k-point (¼, ¼, ¼) and at the film's own fixed lattice. r²SCAN found the structures, with the middle of a smooth cutoff at 330 eV in the searches and then at 540 eV. HSE06, DD-PBE0 and HISS are single points at those structures, at 510 eV. DD-PBE0 has 1/ε∞ = 0.279 of exact exchange, by the film's calculated ε∞, and HISS is a double range-separated hybrid. An even number of electrons was relaxed without spin, and then tested for a lower magnetic state in r²SCAN, but not in the hybrids. \"HSE06, relaxed\" is no single point, but has each structure converged again in HSE06. At each charge DFT relaxed starting structures about the site. Where a first round of those gave a form of the wanted sort, with an even number of electrons, a learned potential proposed more. The lowest form of that sort was taken, which needn't be the lowest in the cell. Where hops were searched, it then settled, step by step, into any lower minimum that it reaches with its charge kept, either over less than 0.2 eV or, if that minimum is no hop away, by a way no higher than its lowest hop. The film wasn't annealed about it. Only the ion F⁻ was searched, between the film's atoms or in the place of an O that it pushes out. The first starts lay within about 3.5 Å of the chosen O, and were followed wherever they relaxed to. A formation energy has the Fermi level at the same method's conduction edge, counts F from ½F₂ at rest, and has Kumagai and Oba's correction for a charge's images. The edges are from a 2×2×2 mesh through Γ. Electrons that spread over more than a quarter of the atoms are the band's, and give no value. Atoms' charges and spins, lengths and harmonic wavenumbers are r²SCAN's, the last with all but the defect's own atoms held. A free energy adds the ideal gases, those atoms' modes and an O₂'s spin states, less the chosen O's three modes for each O of the film that those atoms include or replace, and no other change in the film's vibrations or edges. To see whether the glass itself had relaxed, each of r²SCAN's forms was undone and relaxed, which can miss a gain. A form one hop away wasn't, and may include one. It's the end of a hop that was recorded, and others may end lower. In, Ga and Zn count as bonded to O, F or N within 2.65, 2.35 and 2.5 Å, and to Cl within 0.35 more. Two anions are bonded within 2.1 Å, or 2.3 with Cl. A metal's count of O leaves out an added O₂. Its bond to O is broken or made if it passes that length by 0.15 Å on both sides. Coordinates are in Å from the middle of the defect's anions, or from the O that has most of a lone hole, as are a form's distances to the chosen site and to other forms. The film's change leaves out any atom that is added or taken out, with its bonds.", "film's_making": "The film is modelled by 8 cubic, periodic and stoichiometric cells of 168 atoms, with no surface and no hydrogen of their own. A learned potential cooled each from a melt, at 270 K/ps from 1,900 to 700 K, at no pressure. r²SCAN relaxed the cells to zero pressure, though a cube keeps a shear stress of about 1 GPa, and aged them: it put a vacancy (neutral, and +2) or a proton at each O, or a hydride beside each metal atom, relaxed, undid that and relaxed again, and kept any form that was over 0.04 eV lower with no O–O or metal–metal bond. A wider search can still find lower ones. A sputtered or ALD film isn't made so, and its structure may differ.", "known_errors": "At 30 sites of ten such defects in three compositions, r²SCAN's search was repeated with up to twice the starts and other random shakes. Of their 55 forms, 51 kept their energy within 0.05 eV. The other four differed by 0.3 to 0.5 eV (20 to 35% of r²SCAN's mean gap), two each way, so a search can miss a lower form. In cells four times as large, relaxed again in r²SCAN at the lower cutoff and with no new search, 55 formation energies moved by 0.13 eV, and 39 levels by 0.12 (root mean squares; both about 9% of that gap). Those of charged added O, of two holes and of two trapped electrons moved by up to 0.5. At the same structures, 16 r²SCAN levels differed in VASP by 0.04 eV, and 47 formation energies by 0.08 (root mean squares; 3 and 6% of that gap).", "lab_check": "No energy or level of this defect in an amorphous film was compared with a measurement, so those and their trends with composition are unchecked. In crystals, the enthalpies of making ZnF₂ and GaF₃ from their metals' oxides and F₂, with O₂ given off, were compared with measured ones, at 298 K and with r²SCAN's harmonic modes. HSE06's were 2.5% off (0.05 eV for each F; a root mean square), within our bar of 0.2 eV, r²SCAN's and DD-PBE0's 3%, and HISS's 6%. HSE06's gap of amorphous InGaZnO₄ is 21% under measured ones, and DD-PBE0's and HISS's are 8 to 9% over.", "cell": {"atoms": "In24 Ga24 Zn24 O96", "side_Å": 12.91, "film's_density_g/cm³": 5.75}, "site": "cell 6, site 80, an O that was chosen at random, apart from its cell's others", "cell's_gap_eV": {"r²SCAN": 1.33, "HSE06": 2.44, "DD-PBE0": 3.42, "HISS": 3.37, "HSE06, relaxed": 2.51}, "calculated_static_permittivity_in_the_correction": 12.3, "charges": [{"charge": "−1", "starting_structures": "45", "it_is": "a fluoride ion", "its_anions": [{"atom": "F", "its_metals_(and_how_many_O_each_has)": "Zn at 2.02 Å (3 O), Zn at 2.16 Å (4 O), In at 2.22 Å (5 O)", "Bader_charge_e": -0.79}], "from_the_chosen_site_Å": 5.28, "film's_change": {"furthest_move": "O by 2.28 Å", "move_over_0.5_Å": "3 O and 1 Zn", "bonds_broken": "2 In–O, 1 Ga–O and 2 Zn–O", "bonds_made": "1 In–O, 2 Ga–O and 2 Zn–O"}, "atoms_within_3.5_Å_xyz": "F 0.00 0.00 0.00; Zn 1.25 -1.58 0.09; Zn -1.69 -1.32 -0.28; In -0.57 1.60 -1.43; O -1.94 -0.10 -1.87; O -0.30 -2.71 0.19; O 2.52 1.16 -0.34; O -2.60 -0.47 1.38; O -0.16 -1.41 2.76; O 2.06 -1.66 -1.68; O 0.48 2.82 1.30; O 0.33 0.57 -3.08; O -2.10 2.36 -0.22; In 2.37 0.44 -2.33; Ga -1.64 -0.32 3.02", "its_own_atoms'_wavenumbers_cm⁻¹": [364, 270, 209], "formation_energy_eV": {"r²SCAN": -3.1, "HSE06": -3.05, "DD-PBE0": -3.51, "HISS": -3.62, "HSE06, relaxed": -3.1}, "of_which_the_images'_correction_in_r²SCAN_eV": 0.04, "to_add_for_a_free_energy_eV": {"against": "1 bar of F₂", "100 °C": 0.32}}], "note_on_the_runs": "A run of rough relaxations has up to four, with the time of all and the steps of the longest.", "run_times": ["rough r²SCAN relaxations of a search, in our DFT code, 13 runs (168 to 169 atoms): 66 to 1,182 s each on 4 vCPUs (AMD EPYC, Intel Xeon).", "relaxations with a learned potential, and not DFT (169 atoms): 8 s on one shared H100.", "r²SCAN relaxation and single point, in our DFT code, 2 runs (168 to 169 atoms): 172 to 196 s each on 8 vCPUs (AMD EPYC).", "single points in HSE06, DD-PBE0, HISS, with the search for lower states, in our DFT code (169 atoms): 46 s on one H100.", "HSE06 relaxation and single point, in our DFT code (169 atoms): 26 s on one H100.", "r²SCAN force constants by finite differences, in our DFT code, 2 runs (168 to 169 atoms): 170 to 206 s each on 8 vCPUs (AMD EPYC).", "the molecule F₂ in each method, with its modes, in our DFT code (2 atoms): 166 s on 8 vCPUs (AMD EPYC).", "rough r²SCAN relaxations of a search, in our DFT code (168 atoms): 38 s on 8 vCPUs (AMD EPYC).", "single points in HSE06, DD-PBE0, HISS, with the search for lower states, in our DFT code (168 atoms): 51 s on one H200.", "HSE06 relaxation and single point, in our DFT code (168 atoms): 21 s on one H200.", "single points in r²SCAN, HSE06, DD-PBE0, HISS, with the search for lower states, in our DFT code (168 atoms): 133 s on one H200.", "single points in HSE06, with the search for lower states, in our DFT code (168 atoms): 43 s on one H200."]}